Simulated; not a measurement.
{"formula": "Pd8B2Sb", "space_group": "C2/m", "property": "electric field gradients and quadrupole couplings", "method": {"name": "r²SCAN", "program": "our DFT code", "known_error": "In our tests on 74 crystals, 83 quadrupole couplings of various elements lay typically 10% from the measured ones, and within 25% four times in five, though small ones can be far off."}, "notes": ["The gradients are for atoms at rest. Vzz is the tensor's principal value of largest size. A coupling is the size of eQVzz/h, for the isotope's tabulated quadrupole moment Q (Stone, IAEA, INDC(NDS)-0833, 2021). A site's number counts its element's sites in the structure's order.", "Spin–orbit coupling is left out, which can move the gradients at and beside Sb. In our tests it moved some heavy elements' by next to nothing, and Bi's in Bi₂Se₃ by over half."], "caution": "Some of these results are doubtful; see the notes after them.", "values": {"sites": {"Pd1": {"Vzz_1e21_V_per_m2": 2.48, "asymmetry": 0.93, "isotope": "105Pd", "quadrupole_coupling_size_MHz": 39.5, "highest_NQR_line_MHz": 10.6}, "Pd2": {"Vzz_1e21_V_per_m2": -6.89, "asymmetry": 0.22, "isotope": "105Pd", "quadrupole_coupling_size_MHz": 110, "highest_NQR_line_MHz": 32.7}, "Pd3": {"Vzz_1e21_V_per_m2": -2.75, "asymmetry": 0.69, "isotope": "105Pd", "quadrupole_coupling_size_MHz": 44.0, "highest_NQR_line_MHz": 12.2}, "B": {"Vzz_1e21_V_per_m2": 0.29, "asymmetry": 0.37, "isotope": "11B", "quadrupole_coupling_size_MHz": 0.282, "highest_NQR_line_MHz": 0.144}, "Sb": {"Vzz_1e21_V_per_m2": 7.88, "asymmetry": 0.72, "Vzz_axis": "at 90° to its shortest bond (to Pd)", "isotope": "121Sb", "quadrupole_coupling_size_MHz": 103, "highest_NQR_line_MHz": 28.6}}}, "structure": {"cell": {"a": 7.133, "b": 10.376, "c": 4.271, "beta": 103.09}, "sites": [["Pd", "4g", 0, 0.2564, 0], ["Pd", "4i", 0.3874, 0, 0.2066], ["Pd", "8j", 0.1973, 0.1348, 0.5892], ["B", "4h", 0, 0.3244, 0.5], ["Sb", "2a", 0, 0, 0]], "relaxed_in": "r²SCAN", "starting_structure": "a calculated one from the Alexandria database"}, "ground_state": {"method": "r²SCAN", "program": "our DFT code", "energy_above_hull_meV_per_atom": 91, "magnetic_order": "none"}, "notes_on_the_results": {"notes": ["By Löwdin's projections, Sb's p orbital along the axis of Vzz holds 1.06 electrons, and the two across it 1.08 each on average. These counts move charge from anions to cations, so they compare only between sites with like neighbours, and to about 0.03 electron. In our tests an imbalance of under 0.2 electron followed the gradient poorly.", "The gradient at Pd1, Pd2 and Pd3 is what is left of large parts that cancel. In our repeats of gradients over 0.3 × 10²¹ V/m² that passed our other checks, our DFT code's and VASP's sizes differed by over a quarter at 3 of 36 sites of Pd and 12 of 55 of Pt.", "At Pd1, Pd2, Pd3 and B, a coarser mesh of k-points may change the gradient by up to a quarter, or by 0.04 × 10²¹ V/m² where it is small.", "Where the asymmetry is near 1, Vzz's sign and axis say little."]}, "run_times": {"this_property": ["Our DFT code, r²SCAN single point with electric field gradients, 2 runs (11 atoms): 8 s (588 k-points) and 31 s (1,296 k-points) on 16 vCPUs.", "Our DFT code, r²SCAN single point (11 atoms, 588 k-points): 18 s on 16 vCPUs (Intel Xeon).", "Together these used 15 vCPU-minutes."]}}